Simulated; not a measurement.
{"formula": "Nd2Pd3Ge5", "space_group": "Ibam", "property": "electric field gradients and quadrupole couplings", "method": {"name": "r²SCAN", "program": "our DFT code", "known_error": "In our tests on 74 crystals, 83 quadrupole couplings of various elements lay typically 10% from the measured ones, and within 25% four times in five, though small ones can be far off."}, "notes": ["The gradients are for atoms at rest. Vzz is the tensor's principal value of largest size. A coupling is the size of eQVzz/h, for the isotope's tabulated quadrupole moment Q (Stone, IAEA, INDC(NDS)-0833, 2021). A site's number counts its element's sites in the structure's order.", "In our tests on five metals of lanthanides with 4f in the core, each relaxed in both codes, our DFT code's and VASP's gradients at atoms other than the lanthanide and Pt differed by up to a quarter, and small ones and their asymmetries by more.", "Any hyperfine field from the 4f moments of Nd is left out.", "The remaining notes are on the crystal's structure and ground state.", "Nd is calculated as trivalent, with its 4f electrons held in the core, so their moment and levels are left out. Its PAW file is pslibrary's, regenerated with an added f projector that was set by agreement with VASP."], "caution": "Some of these results are doubtful; see the notes after them.", "values": {"sites": {"Nd": {"Vzz_1e21_V_per_m2": null}, "Pd1": {"Vzz_1e21_V_per_m2": 1.8, "asymmetry": 0.74, "isotope": "105Pd", "quadrupole_coupling_size_MHz": 28.7, "highest_NQR_line_MHz": 7.91}, "Pd2": {"Vzz_1e21_V_per_m2": 1.34, "asymmetry": 0.76, "isotope": "105Pd", "quadrupole_coupling_size_MHz": 21.4, "highest_NQR_line_MHz": 5.88}, "Ge1": {"Vzz_1e21_V_per_m2": -5.66, "asymmetry": 0.7, "Vzz_axis": "along a", "isotope": "73Ge", "quadrupole_coupling_size_MHz": 26.8, "highest_NQR_line_MHz": 4.29}, "Ge2": {"Vzz_1e21_V_per_m2": -7.87, "asymmetry": 0.62, "Vzz_axis": "at 51° to its shortest bond (to Pd)", "isotope": "73Ge", "quadrupole_coupling_size_MHz": 37.3, "highest_NQR_line_MHz": 6.02}, "Ge3": {"Vzz_1e21_V_per_m2": -8.01, "asymmetry": 0.44, "Vzz_axis": "at 40° to its shortest bond (to Pd)", "isotope": "73Ge", "quadrupole_coupling_size_MHz": 38.0, "highest_NQR_line_MHz": 6.23}}}, "structure": {"cell": {"a": 10.181, "b": 12.064, "c": 6.205}, "sites": [["Nd", "8j", 0.2324, 0.3704, 0], ["Pd", "4a", 0, 0, 0.25], ["Pd", "8j", 0.1084, 0.6399, 0], ["Ge", "4b", 0.5, 0, 0.25], ["Ge", "8g", 0, 0.2251, 0.25], ["Ge", "8j", 0.155, 0.1068, 0]], "relaxed_in": "r²SCAN", "starting_structure": "a calculated one from the Open Quantum Materials Database"}, "ground_state": {"method": "r²SCAN", "program": "our DFT code", "energy_above_hull_meV_per_atom": 0, "magnetic_order_without_4f_moments": "none"}, "notes_on_the_results": {"notes": ["In 10²¹ V/m², Vzz comes out as −3.67 (asymmetry 0.09) at Nd. That isn't given as a value, since the 4f electrons are frozen as a round shell, which leaves out their own gradient.", "By Löwdin's projections, Ge1's p orbital along the axis of Vzz holds 1.05 electrons, and the two across it 0.92 each on average; Ge2's p orbital along the axis of Vzz holds 1.04 electrons, and the two across it 0.87 each on average; Ge3's p orbital along the axis of Vzz holds 1.09 electrons, and the two across it 0.90 each on average. These counts move charge from anions to cations, so they compare only between sites with like neighbours, and to about 0.03 electron. In our tests an imbalance of under 0.2 electron followed the gradient poorly.", "The gradient at Pd1 and Pd2 is what is left of large parts that cancel. In our repeats of gradients over 0.3 × 10²¹ V/m² that passed our other checks, our DFT code's and VASP's sizes differed by over a quarter at 3 of 36 sites of Pd and 12 of 55 of Pt.", "At Pd1 and Pd2, a coarser mesh of k-points may change the gradient by up to a quarter, or by 0.04 × 10²¹ V/m² where it is small."]}, "run_times": {"this_property": ["Our DFT code, r²SCAN single point with electric field gradients, 2 runs (20 atoms): 25 s (256 k-points) and 42 s (540 k-points) on 16 vCPUs (AMD EPYC).", "Our DFT code, r²SCAN single point (20 atoms, 256 k-points): 37 s on 16 vCPUs (AMD EPYC).", "Together these used 28 vCPU-minutes."]}}